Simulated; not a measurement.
{"formula": "Ru4Rh2Pt3", "space_group": "C2/m", "property": "Bader charges", "method": {"name": "r²SCAN, with Bader's analysis of the density", "program": "our DFT code", "known_error": "In our tests on over 100 crystals, our DFT code's and VASP's mean charges of an element differed by 0.01 e in the median, and by about 0.3 e at most, in perchlorates, where our DFT code's match a calculation with all the electrons."}, "notes": ["Sites are numbered by element in the order of the structure's list, and are given only where an element's atoms differ by 0.05 e or more.", "A Bader charge is not an oxidation state: in a salt it's usually smaller, and in an alloy it also counts how the atoms share the space.", "Our own script averages the atoms' charges, and gives any maximum of the density on a bond between two like atoms of a non-metal or metalloid to those atoms.", "Electrons between the atoms, as in an electride, count as an atom's unless the density has a maximum there.", "The values leave out spin–orbit coupling."], "values": {"mean_charges_e": {"Ru": 0.26, "Rh": -0.01, "Pt": -0.34}, "charges_of_unlike_sites_e": {"Pt1": -0.31, "Pt2": -0.36}, "mean_basin_volumes_Å3": {"Ru": 13.2, "Rh": 13.5, "Pt": 15.8}}, "structure": {"cell": {"a": 11.575, "b": 3.816, "c": 6.074, "beta": 108.5}, "sites": [["Ru", "4i", 0.1177, 0, 0.6752], ["Ru", "4i", 0.3252, 0, 0.0022], ["Rh", "4i", 0.2253, 0, 0.3317], ["Pt", "2a", 0, 0, 0], ["Pt", "4i", 0.4454, 0, 0.6667]], "relaxed_in": "r²SCAN", "starting_structure": "a calculated one from the Alexandria database"}, "ground_state": {"method": "r²SCAN", "program": "our DFT code", "energy_above_hull_meV_per_atom": 24, "magnetic_order": "none"}, "run_times": {"this_property": ["Our DFT code, r²SCAN single point with Bader charges (9 atoms, 784 k-points): 19 s on 16 vCPUs (AMD EPYC)."]}}